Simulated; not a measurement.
{"formula": "LaNi3As2", "space_group": "C2/m", "property": "optical response and colour of a metal", "method": {"name": "r²SCAN", "program": "dft", "known_error": "In our tests on 21 metals, its reflectance near 633 nm missed the measured one by 4 percentage points in the median, but by 19 to 28 in copper, TiN and AuAl₂, and in an earlier test by 38 in VN."}, "notes": ["The spectrum is that of independent particles, without local fields or spin–orbit coupling. The free electrons' damping isn't calculated, but taken as 0.1 eV. The transitions between bands are smeared by 0.1 eV, and their lifetimes, which would smooth peaks and dips, are left out.", "A reflectance is a flat surface's at normal incidence, and the colour is that of its mirror reflection in daylight. They and ε are means over polarisations. The film is free-standing and has that mean ε, and the sunlight is AM1.5G. The sphere is far smaller than the wavelength, and a value for a range is a mean over photon energy.", "r²SCAN misplaces the f levels of La, so the transitions from or to them are unreliable.", "The lowest plasmon is taken as the first energy at which ε₁ rises through zero with an ε₂ under 2, or under 5 if that zero is sharp. The strongest peak of energy loss can lie far higher. Over 8 eV ε₁ often grazes zero, so the plasmon can be many eV wide, and another zero could have counted. Its energy hasn't been tested against measurement."], "structure": {"cell": {"a": 15.1, "b": 3.938, "c": 7.186, "beta": 114.63}, "sites": [["La", "4i", 0.1493, 0, 0.0687], ["Ni", "4i", 0.0399, 0, 0.385], ["Ni", "4i", 0.3118, 0, 0.5509], ["Ni", "4i", 0.4076, 0, 0.3441], ["As", "4i", 0.1892, 0, 0.6716], ["As", "4i", 0.4758, 0, 0.7876]], "relaxed_in": "r²SCAN", "starting_structure": "a calculated one from the Alexandria database"}, "values": {"unscreened_plasma_energy_of_free_electrons_eV": 2.86, "least_unscreened_plasma_energy_over_polarisations_eV": 2.4, "polarisation_of_plasmon_and_onset": "in the direction in which the crystal conducts best", "lowest_plasmon_eV": 15.71, "interband_onset_eV": null, "reflectance_percent": {"450 nm": 44, "550 nm": 48, "633 nm": 48, "650 nm": 48}, "permittivity_at_633_nm": {"ε1": 1.5, "ε2": 16}, "interband_ε2": {"0.5 eV": 67, "0.75 eV": 43, "1 eV": 28, "1.25 eV": 20, "1.5 eV": 17, "2 eV": 15, "3 eV": 9.6, "5 eV": 8.4}, "colour_CIELAB": {"L*": 75, "a*": -1, "b*": 4, "C*": 5}, "sunlight_absorbed_by_an_opaque_piece_percent": 47, "daylight_through_a_10_nm_film_percent": 30, "width_of_hyperbolic_range_eV": 0.0, "absorption_of_a_small_sphere_in_water_um2_per_um3": {"400 to 700 nm": 19, "700 to 1350 nm": 7.2}, "mean_interband_ε2_from_800_to_2500_nm": 32}, "ground_state": {"method": "r²SCAN", "program": "dft", "energy_above_hull_meV_per_atom": 65, "magnetic_order": "none"}, "notes_on_the_results": {"notes": ["The free electrons' plasma energy is 2.86 eV (3.5 along b, 2.6 nearly perpendicular to the bc plane and 2.4 at 8° from c). The plasmon is given for light polarised in the direction in which the crystal conducts best. That polarisation's ε₁ first rises through zero at 1.47 eV, but with an ε₂ of 18 that is too damped to count as a plasmon. The lowest zero that is sharp, or has little loss, is the plasmon at 15.71 eV.", "For light polarised in the direction in which the crystal conducts best, the ε₂ of the transitions between bands is already over 1 at 0.3 eV, the lowest energy that is looked at, so no onset is given. A clear window, in which it stays under 1 just above the plasmon, is looked for only where the plasmon lies under 5 eV.", "At 633 nm, by axis, ε is −0.62 + 16i along b, 0.50 + 16i at 40° from c and 4.5 + 15i at 15° from a. Depending on the polarisation, the reflectance runs from 45 to 51%, a contrast of 6 points.", "The absorption of a small sphere of it in water has no strong, clear peak between 0.5 and 5 eV, but rises to 47 μm² per μm³ by 5 eV. The sphere's plasmon needs ε₁ near −3.5 and a small ε₂.", "From 5.66 eV to 6.82 eV, ε₁ is negative for one polarisation and positive for another, and that is the widest of several such stretches. But to count as hyperbolic it has to be larger in size than ε₂ in both, and no such range is 0.05 eV wide. Within that stretch it comes nearest at 6.16 eV, where ε is −1.7 + 7.9i nearly perpendicular to the ab plane and 1.9 + 7.0i along b."]}, "run_times": {"this_property": ["r²SCAN single point with independent-particle optics (12 atoms, 384 k-points, 210 bands, k·p interpolation between the k-points): 88 s on 16 vCPUs (AMD EPYC)."]}}